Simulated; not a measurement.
{"formula": "C10H16N4Se3", "space_group": "P2_1", "property": "refractive index and optical absorption", "method": {"name": "r²SCAN+rVV10 by independent particles, moved to HSE06's gap, without excitons, local fields, phonons or spin–orbit coupling", "program": "dft", "known_error": "In our tests on three crystals of molecules or rare-gas atoms the refractive index was 6 to 9% too high, partly because their relaxed cells are denser than the measured ones."}, "notes": ["Local fields, which are strong in a molecule or a molecular ion, would lower the index most along its bonds, and can halve the birefringence.", "The onsets rest on HSE06's gap, which is too narrow in such crystals, and leave out excitons, which lower a real edge and so take back much of that error, or reverse it. In our two tests, that gap lay 0.3 and 0.4 eV above the measured edge of absorption.", "Coordinates of k are in the reciprocal axes of the conventional cell.", "The remaining notes are on the crystal's structure and ground state.", "In a crystal of molecules, the gap in r²SCAN+rVV10 was typically 35 to 45% narrower than by G₀W₀ in our tests."], "structure": {"cell": {"a": 5.15, "b": 10.486, "c": 12.758, "beta": 100.01}, "sites": [["C", "2a", 0.0009, 0, 0.1088], ["C", "2a", 0.0719, 0.7803, 0.6324], ["C", "2a", 0.0761, 0.9992, 0.749], ["C", "2a", 0.1405, 0.9038, 0.582], ["C", "2a", 0.1515, 0.3002, 0.3061], ["C", "2a", 0.1793, 0.5614, 0.9844], ["C", "2a", 0.1958, 0.4196, 0.1372], ["C", "2a", 0.3639, 0.1083, 0.6573], ["C", "2a", 0.3669, 0.4101, 0.6818], ["C", "2a", 0.4907, 0.8057, 0.2479], ["H", "2a", 0.0198, 0.3965, 0.8947], ["H", "2a", 0.0235, 0.438, 0.4775], ["H", "2a", 0.0081, 0.7105, 0.5698], ["H", "2a", 0.0512, 0.5338, 0.8167], ["H", "2a", 0.1599, 0.6653, 0.9797], ["H", "2a", 0.1852, 0.2174, 0.2587], ["H", "2a", 0.1588, 0.4138, 0.689], ["H", "2a", 0.2059, 0.0255, 0.1079], ["H", "2a", 0.2451, 0.7434, 0.6857], ["H", "2a", 0.292, 0.7922, 0.2654], ["H", "2a", 0.3132, 0.8949, 0.5439], ["H", "2a", 0.3349, 0.3218, 0.3602], ["H", "2a", 0.3816, 0.393, 0.5988], ["H", "2a", 0.3854, 0.5363, 0.9842], ["H", "2a", 0.4733, 0.8305, 0.1636], ["H", "2a", 0.4564, 0.5028, 0.7046], ["N", "2a", 0.089, 0.4074, 0.2318], ["N", "2a", 0.1116, 0.523, 0.0853], ["N", "2a", 0.1977, 1.0022, 0.6648], ["N", "2a", 0.3699, 0.1851, 0.7381], ["Se", "2a", 0.1465, 0.1294, 0.8475], ["Se", "2a", 0.4248, 0.3001, 0.0986], ["Se", "2a", 0.4553, 0.6255, 0.4546]], "relaxed_in": "r²SCAN+rVV10", "starting_structure": "a measured one from the Crystallography Open Database"}, "values": {"refractive_index_at_long_wavelengths": 1.89, "electronic_permittivity": 3.58, "refractive_index_at_589_nm": 1.97, "refractive_index_at_589_nm_by_polarisation": {"at 42° from a": 1.78, "along b": 1.96, "at 32° from c": 2.14}, "birefringence_at_long_wavelengths": 0.311, "birefringence_at_589_nm": 0.364, "abbe_number": 14, "onset_of_direct_absorption_at_1_per_μm_eV": 3.3, "onset_above_band_gap_eV": 0.21, "onset_of_direct_absorption_at_10_per_μm_eV": 3.44, "direct_absorption_at_589_nm_per_μm": 0, "efficiency_of_an_ideal_solar_cell_0.5_μm_thick_by_direct_absorption_percent": 2.2}, "ground_state": {"method": "r²SCAN+rVV10", "program": "dft", "energy_above_hull_meV_per_atom": 181, "magnetic_order": "none"}, "notes_on_the_results": {"notes": ["Every transition is moved up by 0.70 eV, which makes the least direct gap 3.23 eV, as in HSE06. The band gap in HSE06 is 3.09 eV, and without phonons nothing is absorbed between the two.", "The transition across r²SCAN+rVV10's least direct gap, at the zone-boundary point k = (0.5, 0, −0.5), is weak: its Kane energy 2|p|²/m is 0.06 eV, as a mean over polarisations. The first transition at that point whose mean Kane energy is 1 eV or more lies 1.54 eV higher.", "Some polarisation reaches 1 per μm at 3.25 eV, and at 3.37 eV all of them do, a spread of 0.12 eV. The first polarisation lies along b and the last at 26° from a, 90° apart.", "Up to 10 eV, the mean ε₂, smoothed by 0.1 eV, has peaks of 1.8 at 3.6 eV, 4.0 at 5.1 eV, 2.3 at 6.1 eV and 4.5 at 7.1 eV.", "Sunlight (AM1.5G) offers 1.4 mA/cm² above the band gap of 3.09 eV, of which a film 500 nm thick on a mirror, with no reflection at its front, absorbs 0.9 by direct transitions. With only the radiative loss of a perfect absorber with that gap, a film's efficiency would be 2.2%.", "The remaining notes are on the crystal's structure and ground state.", "Its volume ends 5% smaller than in the measured structure from which it began. The calculation leaves out thermal and zero-point expansion."]}, "run_times": {"this_property": ["HSE06 single point with band energies (66 atoms, 20 k-points, bands at 6 k-points): 2.0 min on 32 vCPUs (Intel Xeon).", "r²SCAN+rVV10 single point with independent-particle optics (66 atoms, 36 k-points, 18-point k-mesh for the optics, 286 bands, k·p interpolation between the k-points): 2.7 min on 16 vCPUs (Intel Xeon).", "r²SCAN+rVV10 single point with independent-particle optics (66 atoms, 36 k-points, 1 k-point for the optics, 93 empty bands): 59 s on 16 vCPUs (Intel Xeon).", "Together these used 2.1 vCPU-hours."]}}